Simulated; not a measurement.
{"formula": "NpAsP", "space_group": "P4/nmm", "property": "relaxed structure and formation energy", "method": {"name": "r²SCAN", "program": "dft", "known_error": "On compounds of Pa to Cm in our tests, with or without rVV10, it missed over 50 measured formation enthalpies by 0.07 to 0.08 eV per atom and 147 volumes by 2.2% on average."}, "notes": ["A learned potential took the relaxation's first steps, and DFT finished it. No distortion of lower symmetry was looked for, except any that an order of spins or orbitals brings, so the crystal may be unstable against one.", "The values with spin–orbit coupling rest on a further run, with no atom moved and the spins started along c. All the others leave it out. With Pa to Cm we haven't tested the coupling's effect on the formation energy against measurement, and it can differ much between functionals and between programs.", "The hull is built from a list of measured and predicted phases of these elements, in the same method. Most of those were relaxed by a learned potential and then loosely by DFT, which in a few left the potential's cell as it was.", "In our tests the cohesive energies of Th to Cm missed by up to 1 eV per atom.", "The states at the Fermi level are averaged over about 0.1 eV.", "Our list of phases has no other structure of this formula, so none was compared.", "A partly filled 5f shell has several states in r²SCAN, and a calculation can end in one that is up to 0.1 eV per atom above the lowest, with another gap and another ranking of the magnetic orders. In our tests, r²SCAN's volumes for metals with moments on uranium, plutonium or americium ran from 6% too small to 15% too large.", "The moments on neptunium are the spins alone, without the orbital moment, which opposes the spin and is usually as large or larger. The real moments on neptunium, and their order, may be quite different, and in many such metals they vanish.", "Neptunium has no stable isotope, so this crystal is radioactive.", "DFT can miss strong correlation in the 5f bands of neptunium, so the real states at the Fermi level may be quite different.", "r²SCAN can give a metal moments that are too large, or that the real one lacks, and can choose the wrong order."], "caution": "Some of these results are doubtful; see the notes after them.", "structure": {"origin_choice": 2, "cell": {"a": 3.906, "c": 8.134}, "sites": [["Np", "2c", 0.25, 0.25, 0.2947], ["As", "2a", 0.75, 0.25, 0], ["P", "2c", 0.25, 0.25, 0.6385]], "relaxed_in": "r²SCAN", "before_relaxation": {"source": "a guess, made by putting other elements into another crystal's structure, and relaxing or resizing it with learned potentials", "space_group": "P4/nmm", "origin_choice": 2, "cell": {"a": 3.904, "c": 8.083}, "sites": [["Np", "2c", 0.25, 0.25, 0.296], ["As", "2a", 0.75, 0.25, 0], ["P", "2c", 0.25, 0.25, 0.6394]]}}, "values": {"formation_energy_eV_per_atom": -0.989, "energy_above_hull_meV_per_atom": 43, "cohesive_energy_eV_per_atom": 4.53, "band_gap_eV": 0.0, "states_at_fermi_level_per_eV_per_atom": 0.49, "unenhanced_sommerfeld_coefficient_mJ_per_K2_per_mol_of_atoms": 1.15, "density_g_per_cm3": 9.18, "volume_Å3_per_atom": 20.68, "magnetic_order": "antiferromagnetic", "kind_of_order_is_decided_in_this_method": false, "net_moment_μB_per_formula_unit": 0.0, "formation_energy_with_spin_orbit_eV_per_atom": -0.989, "band_gap_with_spin_orbit_eV": 0.0, "states_at_fermi_level_with_spin_orbit_per_eV_per_atom": 0.66, "dimensions_of_bonding": 3, "is_polar": false, "nearest_neighbours_Å": {"As–As": 2.76, "Np–P": 2.8}, "neighbours": {"Np": "5 P (1 at 2.80 and 4 at 2.81 Å) and 4 As at 3.09 Å", "As": "4 As at 2.76 Å and 4 Np at 3.09 Å", "P": "5 Np (1 at 2.80 and 4 at 2.81 Å)"}, "shortest_distances_of_other_pairs_Å": {"Np–Np": 3.91}, "lowest_mixture_of_other_formulas": [{"formula": "Np6AsP5", "space_group": "C2/m", "share_of_atoms": 0.64, "formation_energy_eV_per_atom": -1.541, "structure_is_from": "Alexandria"}, {"formula": "As", "share_of_atoms": 0.28}, {"formula": "NpP5", "space_group": "P2_1/m", "share_of_atoms": 0.08, "formation_energy_eV_per_atom": -0.574, "structure_is_by_analogy": true}], "energy_above_that_mixture_meV_per_atom": 43}, "notes_on_the_results": {"notes": ["Through its 4 As and 5 P, Np shares faces with 4 Np, edges with 8 Np, and corners with 4 Np.", "The formation energy is relative to α-Np, black As (not its usual form) and black P (measured enthalpies usually start from red P or else from white P, which lies higher).", "The relaxed crystal is itself among the listed phases, one built by analogy with a form of UAsP.", "The magnetic order is undecided, since the lowest states are too close to rank with confidence.", "Spin–orbit coupling's change in the states at the Fermi level is so large that it may come from a sharp peak in the density of states, and is then unreliable."]}, "run_times": {"relaxation_and_ground_state": ["The learned potential PET-OMat, first guess at the structure, which DFT may not use (6 atoms): 8 s on 4 vCPUs (Intel Xeon).", "r²SCAN single point, 12 runs: from 19 s (6 atoms, 294 k-points, light settings) to 1.8 min (12 atoms, 150 k-points, spin-polarised, light settings) on 4 vCPUs (Intel Xeon), summing to 12 min.", "r²SCAN single point, 2 runs (12 atoms, spin-polarised): 40 s (192 k-points, light settings) and 42 s (392 k-points) on 16 vCPUs (Intel Xeon).", "r²SCAN relaxation, 3 runs (6 atoms, spin-polarised): from 31 s (300 k-points, 6 steps) to 71 s (726 k-points, 4 steps) on 16 vCPUs (Intel Xeon), summing to 2.8 min.", "r²SCAN single point with band energies (12 atoms, 392 k-points, bands at 111 k-points, spin-polarised): 87 s on 16 vCPUs (Intel Xeon).", "r²SCAN single point with density of states (12 atoms, 98 k-points, 784-point k-mesh for the density of states, spin-polarised): 29 s on 16 vCPUs (Intel Xeon).", "r²SCAN+SOC single point with density of states (12 atoms, 98 k-points, 784-point k-mesh for the density of states): 4.0 min on 16 vCPUs (Intel Xeon).", "Together these used 3.5 vCPU-hours."]}}